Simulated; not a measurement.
{"material": "5 layers of WS₂, stacked as AbA BcB CaC AcA CbC", "series": ["5 layers of WS₂: the stacking changes"], "method": "Plane-wave PAW DFT in VASP, with static nuclei and a dipole correction, for a free-standing stack. It's relaxed in r²SCAN+rVV10 at 380 eV and 12×12 k-points, and again in each of rev-vdW-DF2, optB86b-vdW and LDA, on that method's own lattice. The lattice is the lone layer's. HSE06-D3(BJ) gives single points on the r²SCAN+rVV10 structures, at 350 eV and 6×6 k-points. Levels are generalised Kohn–Sham ones, on the mesh and the lines of symmetry, or for HSE06 on its mesh and at the main method's edges and valleys. Spin–orbit coupling is left out unless it's named, and starts with spin were tried in r²SCAN+rVV10. Each layer's type of structure is assumed, and it may never have been made in that form. The stacking is chosen, and keeps its threefold symmetry. It needn't be the lowest. The FFT grids are set by hand, so that compared runs share them, and VASP warns wherever one is under its accurate size.", "definitions": "A stacking's letters are its planes' sites from the bottom, with capitals for the anions and a space between layers. Two layers are parallel if the sites run the same way from the first plane of each to its second. The binding energy is against the layers alone on the same lattice, per area of one interface, and a spacing is between the facing planes of atoms. The potential's step is the electrostatic potential in the vacuum above less that below, and so is positive where the dipole points up. An electron's vacuum level is that much higher below than above. The polarisation is the dipole per area, which is ε₀ times the step. The moved electrons are those that cross the middle of a gap as the layers are put together.", "known_errors": ["Against measurements, r²SCAN+rVV10's mean absolute error, as a share of their mean, is 16% for the steps of BN's and four dichalcogenides' parallel stacks of 2 to 6 layers (chiefly Wang et al., arXiv:2108.07659, and Cao et al., arXiv:2407.20303; 14 values, mostly too low; 18% in changes between like cases, with 13 of 16 the right way; mark met); 0.3% for hexagonal layers' lattice constants, against their bulk crystals' (11 values, mostly too high; 2.2% in changes between like cases, with 53 of 53 the right way; mark met); 1.6% for the distances between layers' middles, against their bulk crystals' (13 values, mostly too high; 3.4% in changes between like cases, with 67 of 67 the right way; mark met). The marks are our own, and were set beforehand.", "r²SCAN+rVV10's steps are 10% off measured ones in bilayers and 20% in thicker stacks, for BN and dichalcogenides. It puts MoS₂'s above those of WS₂, MoSe₂ and WSe₂, where the one study of all four puts it lowest.", "The LDA has no long-range dispersion. Its binding energies in an early sample of bilayers differ from r²SCAN+rVV10's by 34% (144 cases, mostly below, and 50% at worst).", "Band edges and gaps weren't checked against measurements. These methods' gaps, HSE06's included, are usually under a free layer's quasiparticle gap."], "layers": [{"layer": "WS₂", "structure": "trigonal prismatic (H)", "r²SCAN+rVV10": {"own_lattice_constant_A": 3.173, "strain_percent": 0.0, "size_of_its_own_step_V": 0.0}}], "each_layer_against_the_one_below": ["parallel", "parallel", "antiparallel", "parallel"], "lattice_constant_A": {"r²SCAN+rVV10": 3.173, "rev-vdW-DF2": 3.17, "optB86b-vdW": 3.168, "LDA": 3.131}, "binding_energy_meV_per_A2": {"r²SCAN+rVV10": 22.42, "LDA": 12.24}, "spacings_from_the_bottom_A": {"r²SCAN+rVV10": [3.129, 3.119, 3.128, 3.13], "rev-vdW-DF2": [3.051, 3.05, 3.055, 3.051], "optB86b-vdW": [3.067, 3.066, 3.074, 3.068], "LDA": [2.936, 2.94, 2.953, 2.938]}, "potential's_step_mV": {"r²SCAN+rVV10": -163.2, "rev-vdW-DF2": -183.4, "optB86b-vdW": -172.6, "LDA": -238.3, "HSE06-D3(BJ)": -146.3}, "methods_agree_on_its_sign": "yes", "polarisation_pC_per_m": {"r²SCAN+rVV10": -1.445, "rev-vdW-DF2": -1.624, "optB86b-vdW": -1.528, "LDA": -2.11, "HSE06-D3(BJ)": -1.295}, "rise_of_the_mean_potential_at_the_atoms_from_each_layer_to_the_next_mV": {"r²SCAN+rVV10": [-46.6, -55.0, -0.7, -60.3], "rev-vdW-DF2": [-52.3, -61.2, -0.7, -68.3], "rev-vdW-DF2 with spin–orbit coupling": [-51.7, -60.9, -0.8, -67.8], "optB86b-vdW": [-49.6, -57.6, -0.7, -63.7], "LDA": [-66.8, -79.1, -0.8, -90.0], "HSE06": [-41.8, -49.5, -0.5, -54.0]}, "electrons_moved_up_across_each_gap_1e12_per_cm2": {"r²SCAN+rVV10": [1.64, 1.7, -0.05, 1.7]}, "gap_eV": {"r²SCAN+rVV10": 1.24, "rev-vdW-DF2": 1.062, "rev-vdW-DF2 with spin–orbit coupling": 0.947, "optB86b-vdW": 1.095, "LDA": 0.933, "HSE06": 1.642}, "valence_and_conduction_edges_against_the_vacuum_above_eV": {"r²SCAN+rVV10": [-5.391, -4.151], "rev-vdW-DF2": [-5.435, -4.373], "rev-vdW-DF2 with spin–orbit coupling": [-5.429, -4.482], "optB86b-vdW": [-5.401, -4.306], "LDA": [-5.376, -4.443], "HSE06": [-5.588, -3.946]}, "their_places": {"r²SCAN+rVV10": ["Γ, with 2%, 17%, 36%, 34% and 10% on the layers from the bottom", "K, with 100%, 0%, 0%, 0% and 0% on the layers from the bottom"], "rev-vdW-DF2 with spin–orbit coupling": ["Γ, with 2%, 15%, 36%, 36% and 11% on the layers from the bottom", "0.53 of the way from Γ to K, with 34%, 40%, 21%, 4% and 0% on the layers from the bottom"], "HSE06": ["Γ, with 3%, 18%, 37%, 32% and 10% on the layers from the bottom", "K, with 100%, 0%, 0%, 0% and 0% on the layers from the bottom"]}, "r²SCAN+rVV10_structure": {"cell_A": [[2.7482, -1.5867, 0.0], [2.7482, 1.5867, 0.0], [0.0, 0.0, 43.0]], "fractional_positions": {"S": "0.0000 0.0000 0.1726; 0.0000 0.0000 0.2454; 0.3333 0.3333 0.3182; 0.3333 0.3333 0.3910; 0.6667 0.6667 0.4635; 0.6667 0.6667 0.5363; 0.0000 0.0000 0.6091; 0.0000 0.0000 0.6818; 0.6667 0.6667 0.7546; 0.6667 0.6667 0.8274", "W": "0.3333 0.3333 0.2090; 0.6667 0.6667 0.3546; 0.0000 0.0000 0.4999; 0.6667 0.6667 0.6455; 0.3333 0.3333 0.7910"}}, "run_times": ["r²SCAN+rVV10 relaxation in VASP, 3 runs (3 atoms): 62 to 98 s each on 8 vCPUs (AMD EPYC).", "r²SCAN+rVV10 relaxation in VASP (15 atoms): 697 s on 16 vCPUs (AMD EPYC).", "r²SCAN+rVV10 single point and bands in VASP (15 atoms): 366 s on 32 vCPUs (AMD EPYC).", "rev-vdW-DF2 relaxation in VASP, 3 runs (3 to 15 atoms): 80 to 325 s each on 8 vCPUs (AMD EPYC).", "rev-vdW-DF2 single point and bands in VASP (15 atoms): 330 s on 16 vCPUs (AMD EPYC).", "rev-vdW-DF2 single point and bands with spin–orbit coupling in VASP (15 atoms): 864 s on 32 vCPUs (AMD EPYC).", "optB86b-vdW relaxation in VASP, 3 runs (3 to 15 atoms): 68 to 477 s each on 8 vCPUs (AMD EPYC).", "optB86b-vdW single point and bands in VASP (15 atoms): 263 s on 16 vCPUs (AMD EPYC).", "LDA relaxation in VASP, 3 runs (3 to 15 atoms): 35 to 611 s each on 8 vCPUs (AMD EPYC).", "LDA single point and bands in VASP (15 atoms): 196 s on 16 vCPUs (Intel Xeon).", "r²SCAN+rVV10 single points with spin in VASP (15 atoms): 1,524 s on 16 vCPUs (AMD EPYC).", "r²SCAN+rVV10 single points of the layers, together and alone, in VASP (15 atoms): 464 s on 16 vCPUs (AMD EPYC).", "HSE06-D3(BJ) single point in VASP (15 atoms): 1,030 s on 32 vCPUs (AMD EPYC)."]}